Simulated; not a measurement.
{"material": "amorphous Al₀.₆Sn₀.₄O₁.₀₃N₀.₄₄ on GaN", "family": "amorphous insulators on GaN and silicon carbide", "design": {"channel": "GaN", "host": "Al", "guest": "Sn", "share": 0.4, "nitrogen": 0.3}, "what": "one periodic stack of amorphous Al₀.₆Sn₀.₄O₁.₀₃N₀.₄₄ and GaN(0001), with two interfaces", "formula": "Al32Ga120Sn21H18N146O60", "method": "Quenched from the melt with the learned potential PET-MAD, and partly relaxed in r²SCAN with the channel's inner planes held. The barriers use this stack's line-up, HSE06 edges for the channel, and dielectric-dependent PBE0 edges for the vibrating glass. The channel is two mirrored halves, whose backs are capped with hydrogen and face each other across a gap.", "check_against_measurements": {"summary": "Barriers for holes were compared with 18 photoemission values from three groups, mostly of simple oxides on GaN. A change of insulator within one group's values was 0.63 eV off, against 1.03 eV for predicting no change, but among the metal oxides alone it was hardly better than predicting no change. Barriers for electrons failed the same check (1.6 eV off, no better than no change), and oxynitrides, the interface's own dipole and the other properties are unchecked.", "properties": {"barrier for holes": {"bar": "missed, with an error in a change of 0.63 eV, where 0.5 was allowed and predicting no change gives 1.03", "least_change_taken_as_resolved": "0.65 eV"}}, "failed": {"barrier for electrons": "an error in a change of 1.63 eV, against a bar of 0.50 and 1.60 for predicting no change"}}, "caveats": ["By our own rule, a cell is partly crystallised if its cations' strongest Bragg peak is over half a perfect crystal's. Glassy ones have 0.15 to 0.4 of it, and some lie between.", "The hybrid's gaps of these glasses can miss those of real films by about 2 eV either way. Silica's is 9.9 eV against a measured 8.9 (Afanas'ev and Stesmans, 2000), and MgO's barriers on GaN are 2.3 eV for holes and 0.1 for electrons, against a measured 1.2 and 2.8 (Supardan and colleagues, 2019)."], "caution": "Some of these results are doubtful; see the notes after them.", "against_photoemission": "This very pair wasn't compared. In the check's Al₂O₃ on GaN, the insulator's conduction edge over the channel's valence edge is 0.13 eV above the median of 3 series of measurements (whose values span 0.8 eV), and the barrier for holes is within 0.1 eV of the median of 2 series of measurements (whose values span 0.8 eV). In the check's Al₀.₆₄Ti₀.₃₆O₁.₆₈ on GaN, the insulator's conduction edge over the channel's valence edge is 1.55 eV above one group's measured value, and the barrier for holes is 0.66 eV above one group's measured value. Nitrogen moves the valence edge, and this design may miss by another amount.", "quench_ps": 13.8, "partly_crystallised": false, "strongest_bragg_peak_of_the_cations": 0.295, "barriers_ev": {"electrons": 0.12, "holes": -0.14}, "r2scan_gap_at_one_k_point_ev": 0.403, "largest_force_left_ev_angstrom": 0.536, "structure_from_learned_potential": {"lattice_angstrom": [[9.567, 5.524, 0.0], [-9.567, 5.524, 0.0], [0.0, 0.0, 48.37]], "sites_fractional": [["Ga", 0.0005, 0.4981, 0.5798], ["Ga", 0.162, 0.8313, 0.5802], ["Ga", 0.0042, 0.0052, 0.5781], ["Ga", 0.1737, 0.3329, 0.5813], ["Ga", 0.339, 0.6718, 0.5798], ["Ga", 0.3358, 0.1691, 0.5794], ["Ga", 0.5019, 0.504, 0.5787], ["Ga", 0.668, 0.8388, 0.581], ["Ga", 0.5014, 0.0076, 0.5804], ["Ga", 0.6758, 0.3396, 0.5789], ["Ga", 0.8338, 0.6715, 0.5787], ["Ga", 0.8359, 0.1682, 0.5808], ["N", 0.1674, 0.6669, 0.5675], ["N", 0.3309, 0.999, 0.5679], ["N", 0.1726, 0.1704, 0.5658], ["N", 0.3337, 0.5021, 0.5668], ["N", 0.502, 0.841, 0.5671], ["N", 0.5042, 0.3355, 0.5672], ["N", 0.6674, 0.6715, 0.5664], ["N", 0.8358, 0.0022, 0.5666], ["N", 0.6693, 0.17, 0.5664], ["N", 0.839, 0.5061, 0.5667], ["N", 0.001, 0.8357, 0.5659], ["N", 0.0058, 0.3344, 0.5675], ["Ga", 0.1668, 0.6666, 0.5267], ["Ga", 0.3331, 0.9996, 0.5267], ["Ga", 0.1676, 0.1676, 0.5259], ["Ga", 0.3327, 0.4999, 0.5264], ["Ga", 0.5006, 0.8346, 0.5266], ["Ga", 0.5005, 0.3336, 0.5264], ["Ga", 0.6668, 0.6679, 0.5262], ["Ga", 0.8331, 0.0001, 0.5264], ["Ga", 0.6672, 0.1666, 0.5263], ["Ga", 0.8343, 0.5009, 0.5261], ["Ga", 0.0003, 0.8336, 0.5259], ["Ga", 0.0008, 0.3329, 0.5268], ["N", 0.0, 0.5, 0.5131], ["N", 0.1667, 0.8333, 0.5131], ["N", 0.0, 0.0, 0.5131], ["N", 0.1667, 0.3333, 0.5131], ["N", 0.3333, 0.6667, 0.5131], ["N", 0.3333, 0.1667, 0.5131], ["N", 0.5, 0.5, 0.5131], ["N", 0.6667, 0.8333, 0.5131], ["N", 0.5, 0.0, 0.5131], ["N", 0.6667, 0.3333, 0.5131], ["N", 0.8333, 0.6667, 0.5131], ["N", 0.8333, 0.1667, 0.5131], ["Ga", 0.0, 0.5, 0.4727], ["Ga", 0.1667, 0.8333, 0.4727], ["Ga", 0.0, 0.0, 0.4727], ["Ga", 0.1667, 0.3333, 0.4727], ["Ga", 0.3333, 0.6667, 0.4727], ["Ga", 0.3333, 0.1667, 0.4727], ["Ga", 0.5, 0.5, 0.4727], ["Ga", 0.6667, 0.8333, 0.4727], ["Ga", 0.5, 0.0, 0.4727], ["Ga", 0.6667, 0.3333, 0.4727], ["Ga", 0.8333, 0.6667, 0.4727], ["Ga", 0.8333, 0.1667, 0.4727], ["N", 0.1667, 0.6667, 0.4594], ["N", 0.3333, 1.0, 0.4594], ["N", 0.1667, 0.1667, 0.4594], ["N", 0.3333, 0.5, 0.4594], ["N", 0.5, 0.8333, 0.4594], ["N", 0.5, 0.3333, 0.4594], ["N", 0.6667, 0.6667, 0.4594], ["N", 0.8333, 1.0, 0.4594], ["N", 0.6667, 0.1667, 0.4594], ["N", 0.8333, 0.5, 0.4594], ["N", 0.0, 0.8333, 0.4594], ["N", 1.0, 0.3333, 0.4594], ["Ga", 0.1667, 0.6667, 0.419], ["Ga", 0.3333, 1.0, 0.419], ["Ga", 0.1667, 0.1667, 0.419], ["Ga", 0.3333, 0.5, 0.419], ["Ga", 0.5, 0.8333, 0.419], ["Ga", 0.5, 0.3333, 0.419], ["Ga", 0.6667, 0.6667, 0.419], ["Ga", 0.8333, 1.0, 0.419], ["Ga", 0.6667, 0.1667, 0.419], ["Ga", 0.8333, 0.5, 0.419], ["Ga", 0.0, 0.8333, 0.419], ["Ga", 1.0, 0.3333, 0.419], ["N", 0.0, 0.5, 0.4057], ["N", 0.1667, 0.8333, 0.4057], ["N", 0.0, 0.0, 0.4057], ["N", 0.1667, 0.3333, 0.4057], ["N", 0.3333, 0.6667, 0.4057], ["N", 0.3333, 0.1667, 0.4057], ["N", 0.5, 0.5, 0.4057], ["N", 0.6667, 0.8333, 0.4057], ["N", 0.5, 0.0, 0.4057], ["N", 0.6667, 0.3333, 0.4057], ["N", 0.8333, 0.6667, 0.4057], ["N", 0.8333, 0.1667, 0.4057], ["Ga", 0.0, 0.5, 0.3653], ["Ga", 0.1667, 0.8333, 0.3653], ["Ga", 0.0, 0.0, 0.3653], ["Ga", 0.1667, 0.3333, 0.3653], ["Ga", 0.3333, 0.6667, 0.3653], ["Ga", 0.3333, 0.1667, 0.3653], ["Ga", 0.5, 0.5, 0.3653], ["Ga", 0.6667, 0.8333, 0.3653], ["Ga", 0.5, 0.0, 0.3653], ["Ga", 0.6667, 0.3333, 0.3653], ["Ga", 0.8333, 0.6667, 0.3653], ["Ga", 0.8333, 0.1667, 0.3653], ["N", 0.1667, 0.6667, 0.352], ["N", 0.3333, 1.0, 0.352], ["N", 0.1667, 0.1667, 0.352], ["N", 0.3333, 0.5, 0.352], ["N", 0.5, 0.8333, 0.352], ["N", 0.5, 0.3333, 0.352], ["N", 0.6667, 0.6667, 0.352], ["N", 0.8333, 1.0, 0.352], ["N", 0.6667, 0.1667, 0.352], ["N", 0.8333, 0.5, 0.352], ["N", 0.0, 0.8333, 0.352], ["N", 1.0, 0.3333, 0.352], ["H", 0.3333, 1.0, 0.331], ["H", 0.1667, 0.1667, 0.331], ["H", 0.3333, 0.5, 0.331], ["H", 0.5, 0.8333, 0.331], ["H", 0.6667, 0.6667, 0.331], ["H", 0.6667, 0.1667, 0.331], ["H", 0.8333, 0.5, 0.331], ["H", 0.0, 0.8333, 0.331], ["H", 1.0, 0.3333, 0.331], ["Ga", 0.998, 0.4936, 0.0025], ["Ga", 0.1696, 0.8294, 0.0001], ["Ga", 0.001, 0.9985, 0.0025], ["Ga", 0.1644, 0.3281, 0.001], ["Ga", 0.3264, 0.6575, 0.0002], ["Ga", 0.3335, 0.1658, 0.0012], ["Ga", 0.4984, 0.5007, 0.9981], ["Ga", 0.665, 0.8285, 0.005], ["Ga", 0.5035, 0.0007, 1.0], ["Ga", 0.6674, 0.3296, 0.9986], ["Ga", 0.8317, 0.6632, 0.0011], ["Ga", 0.8324, 0.1628, 0.999], ["N", 0.1641, 0.6632, 0.0137], ["N", 0.3339, 0.9971, 0.0132], ["N", 0.1676, 0.1647, 0.0146], ["N", 0.3318, 0.4952, 0.0132], ["N", 0.4935, 0.8284, 0.0127], ["N", 0.5019, 0.3342, 0.0126], ["N", 0.6644, 0.6595, 0.0145], ["N", 0.8341, 0.9997, 0.0147], ["N", 0.6686, 0.1652, 0.0133], ["N", 0.8316, 0.4964, 0.0135], ["N", 0.0023, 0.8301, 0.0126], ["N", 0.9982, 0.3269, 0.014], ["Ga", 0.1666, 0.6665, 0.0541], ["Ga", 0.3336, 0.9999, 0.0537], ["Ga", 0.1674, 0.167, 0.0544], ["Ga", 0.3338, 0.4993, 0.0536], ["Ga", 0.4981, 0.8329, 0.0538], ["Ga", 0.501, 0.3343, 0.0531], ["Ga", 0.6659, 0.6642, 0.0544], ["Ga", 0.8342, 0.0015, 0.0545], ["Ga", 0.6674, 0.1671, 0.0535], ["Ga", 0.8323, 0.4989, 0.0538], ["Ga", 0.0005, 0.8327, 0.0537], ["Ga", 0.9996, 0.3318, 0.0541], ["N", 0.0, 0.5, 0.0669], ["N", 0.1667, 0.8333, 0.0669], ["N", 0.0, 0.0, 0.0669], ["N", 0.1667, 0.3333, 0.0669], ["N", 0.3333, 0.6667, 0.0669], ["N", 0.3333, 0.1667, 0.0669], ["N", 0.5, 0.5, 0.0669], ["N", 0.6667, 0.8333, 0.0669], ["N", 0.5, 0.0, 0.0669], ["N", 0.6667, 0.3333, 0.0669], ["N", 0.8333, 0.6667, 0.0669], ["N", 0.8333, 0.1667, 0.0669], ["Ga", 0.0, 0.5, 0.1074], ["Ga", 0.1667, 0.8333, 0.1074], ["Ga", 0.0, 0.0, 0.1074], ["Ga", 0.1667, 0.3333, 0.1074], ["Ga", 0.3333, 0.6667, 0.1074], ["Ga", 0.3333, 0.1667, 0.1074], ["Ga", 0.5, 0.5, 0.1074], ["Ga", 0.6667, 0.8333, 0.1074], ["Ga", 0.5, 0.0, 0.1074], ["Ga", 0.6667, 0.3333, 0.1074], ["Ga", 0.8333, 0.6667, 0.1074], ["Ga", 0.8333, 0.1667, 0.1074], ["N", 0.1667, 0.6667, 0.1206], ["N", 0.3333, 1.0, 0.1206], ["N", 0.1667, 0.1667, 0.1206], ["N", 0.3333, 0.5, 0.1206], ["N", 0.5, 0.8333, 0.1206], ["N", 0.5, 0.3333, 0.1206], ["N", 0.6667, 0.6667, 0.1206], ["N", 0.8333, 1.0, 0.1206], ["N", 0.6667, 0.1667, 0.1206], ["N", 0.8333, 0.5, 0.1206], ["N", 0.0, 0.8333, 0.1206], ["N", 1.0, 0.3333, 0.1206], ["Ga", 0.1667, 0.6667, 0.1611], ["Ga", 0.3333, 1.0, 0.1611], ["Ga", 0.1667, 0.1667, 0.1611], ["Ga", 0.3333, 0.5, 0.1611], ["Ga", 0.5, 0.8333, 0.1611], ["Ga", 0.5, 0.3333, 0.1611], ["Ga", 0.6667, 0.6667, 0.1611], ["Ga", 0.8333, 1.0, 0.1611], ["Ga", 0.6667, 0.1667, 0.1611], ["Ga", 0.8333, 0.5, 0.1611], ["Ga", 0.0, 0.8333, 0.1611], ["Ga", 1.0, 0.3333, 0.1611], ["N", 0.0, 0.5, 0.1743], ["N", 0.1667, 0.8333, 0.1743], ["N", 0.0, 0.0, 0.1743], ["N", 0.1667, 0.3333, 0.1743], ["N", 0.3333, 0.6667, 0.1743], ["N", 0.3333, 0.1667, 0.1743], ["N", 0.5, 0.5, 0.1743], ["N", 0.6667, 0.8333, 0.1743], ["N", 0.5, 0.0, 0.1743], ["N", 0.6667, 0.3333, 0.1743], ["N", 0.8333, 0.6667, 0.1743], ["N", 0.8333, 0.1667, 0.1743], ["Ga", 0.0, 0.5, 0.2148], ["Ga", 0.1667, 0.8333, 0.2148], ["Ga", 0.0, 0.0, 0.2148], ["Ga", 0.1667, 0.3333, 0.2148], ["Ga", 0.3333, 0.6667, 0.2148], ["Ga", 0.3333, 0.1667, 0.2148], ["Ga", 0.5, 0.5, 0.2148], ["Ga", 0.6667, 0.8333, 0.2148], ["Ga", 0.5, 0.0, 0.2148], ["Ga", 0.6667, 0.3333, 0.2148], ["Ga", 0.8333, 0.6667, 0.2148], ["Ga", 0.8333, 0.1667, 0.2148], ["N", 0.1667, 0.6667, 0.228], ["N", 0.3333, 1.0, 0.228], ["N", 0.1667, 0.1667, 0.228], ["N", 0.3333, 0.5, 0.228], ["N", 0.5, 0.8333, 0.228], ["N", 0.5, 0.3333, 0.228], ["N", 0.6667, 0.6667, 0.228], ["N", 0.8333, 1.0, 0.228], ["N", 0.6667, 0.1667, 0.228], ["N", 0.8333, 0.5, 0.228], ["N", 0.0, 0.8333, 0.228], ["N", 1.0, 0.3333, 0.228], ["H", 0.3333, 1.0, 0.2491], ["H", 0.1667, 0.1667, 0.2491], ["H", 0.3333, 0.5, 0.2491], ["H", 0.5, 0.8333, 0.2491], ["H", 0.6667, 0.6667, 0.2491], ["H", 0.6667, 0.1667, 0.2491], ["H", 0.8333, 0.5, 0.2491], ["H", 0.0, 0.8333, 0.2491], ["H", 1.0, 0.3333, 0.2491], ["O", 0.6028, 0.8048, 0.8743], ["Al", 0.6393, 0.4715, 0.6828], ["O", 0.6786, 0.5188, 0.7196], ["Al", 0.9455, 0.9633, 0.6852], ["N", 0.4013, 0.2979, 0.7402], ["Al", 0.16, 0.1556, 0.948], ["O", 0.5897, 0.2086, 0.7206], ["Al", 0.5178, 0.2133, 0.632], ["O", 0.2168, 0.8346, 0.9608], ["O", 0.3347, 0.7027, 0.9169], ["O", 0.3381, 0.0091, 0.9135], ["Al", 0.189, 0.9011, 0.6825], ["Sn", 0.1756, 0.2966, 0.8871], ["N", 0.5465, 0.5632, 0.6704], ["Al", 0.1919, 0.1425, 0.6372], ["Sn", 0.8366, 0.4982, 0.9405], ["Al", 0.9945, 0.3257, 0.9459], ["O", 0.2797, 0.2693, 0.6683], ["N", 0.3265, 0.1635, 0.9615], ["Al", 0.8605, 0.9344, 0.8265], ["O", 0.1269, 0.3369, 0.8486], ["O", 0.3819, 0.8393, 0.87], ["Sn", 0.0135, 0.3077, 0.6389], ["O", 0.8644, 0.8251, 0.6604], ["Al", 0.6869, 0.161, 0.7431], ["Sn", 0.263, 0.2587, 0.7097], ["O", 0.8256, 0.5418, 0.6717], ["Al", 0.7226, 0.6958, 0.734], ["Al", 0.582, 0.6818, 0.8473], ["N", 0.2896, 0.7196, 0.7668], ["O", 0.5094, 0.0334, 0.9613], ["O", 0.948, 0.4272, 0.865], ["Al", 0.2873, 0.7987, 0.8383], ["N", 0.3079, 0.1837, 0.8074], ["N", 0.6733, 0.8026, 0.8188], ["Sn", 0.026, 0.393, 0.7284], ["O", 0.8279, 0.655, 0.9623], ["N", 0.8321, 0.1772, 0.6193], ["O", 0.7193, 0.556, 0.9139], ["N", 0.7953, 0.8828, 0.9207], ["Al", 0.6747, 0.1595, 0.941], ["N", 0.8643, 0.1067, 0.8172], ["Al", 0.3328, 0.9033, 0.7726], ["N", 0.3742, 0.9399, 0.8115], ["O", 0.1202, 0.9809, 0.6603], ["O", 0.4399, 0.1237, 0.8691], ["O", 0.122, 0.7964, 0.6189], ["Sn", 0.439, 0.1388, 0.8277], ["Al", 0.007, 0.4644, 0.8987], ["Al", 0.7779, 0.3852, 0.6504], ["O", 0.9739, 0.8877, 0.8104], ["O", 0.8429, 0.8612, 0.7163], ["Sn", 0.6449, 0.0404, 0.7991], ["O", 0.0467, 0.0094, 0.6153], ["Al", 0.9924, 0.8481, 0.6332], ["O", 0.9961, 0.484, 0.6201], ["Sn", 0.5455, 0.4647, 0.8884], ["O", 0.0034, 0.0187, 0.964], ["Al", 0.3448, 0.0098, 0.9496], ["O", 0.8588, 0.7431, 0.7598], ["O", 0.3557, 0.0147, 0.69], ["N", 0.5767, 0.8277, 0.8067], ["Sn", 0.1119, 0.5793, 0.7867], ["O", 0.6806, 0.3495, 0.6177], ["O", 0.616, 0.0606, 0.9086], ["O", 0.0705, 0.085, 0.7708], ["O", 0.6937, 0.8346, 0.9682], ["Sn", 0.7793, 0.9756, 0.8871], ["O", 0.0506, 0.809, 0.7075], ["O", 0.5707, 0.6744, 0.7484], ["O", 0.4643, 0.5786, 0.9072], ["O", 0.7377, 0.3281, 0.7585], ["Al", 0.4581, 0.9991, 0.8902], ["O", 0.2751, 0.6104, 0.9631], ["N", 0.6537, 0.8428, 0.6199], ["O", 0.3951, 0.5976, 0.8558], ["Al", 0.598, 0.3568, 0.7407], ["O", 0.1862, 0.4923, 0.6584], ["Sn", 0.446, 0.6777, 0.7758], ["N", 0.4902, 0.5031, 0.9575], ["Sn", 0.6629, 0.0107, 0.6376], ["O", 0.0398, 0.6158, 0.9192], ["Al", 0.1999, 0.69, 0.9397], ["O", 0.3381, 0.68, 0.6182], ["Al", 0.9629, 0.7525, 0.788], ["Al", 0.4251, 0.7098, 0.886], ["Al", 0.3337, 0.5409, 0.935], ["Al", 0.4943, 0.3312, 0.9495], ["O", 0.8889, 0.3322, 0.668], ["Al", 0.533, 0.1289, 0.688], ["Sn", 0.8865, 0.2325, 0.8527], ["O", 0.9396, 0.1145, 0.6732], ["O", 0.0945, 0.0672, 0.711], ["Sn", 0.6788, 0.6865, 0.9391], ["N", 0.229, 0.9202, 0.8276], ["N", 0.6402, 0.0491, 0.6775], ["O", 0.5148, 0.0526, 0.6197], ["O", 0.5179, 0.0245, 0.7644], ["N", 0.1742, 0.1483, 0.9106], ["N", 0.3521, 0.4942, 0.7988], ["N", 0.5892, 0.2916, 0.6668], ["Al", 0.1579, 0.0048, 0.8009], ["O", 0.8375, 0.699, 0.6169], ["O", 0.4875, 0.2989, 0.9136], ["Sn", 0.1691, 0.6503, 0.6364], ["O", 0.1305, 0.7219, 0.671], ["Sn", 0.9666, 0.1821, 0.7804], ["O", 0.9953, 0.5444, 0.7208], ["O", 0.9868, 0.4698, 0.9645], ["N", 0.9373, 0.584, 0.7991], ["N", 0.6616, 0.2206, 0.8209], ["O", 0.8612, 0.3423, 0.9204], ["Sn", 0.3552, 0.4637, 0.6468], ["Al", 0.8214, 0.1646, 0.6856], ["N", 0.1847, 0.3053, 0.6214], ["N", 0.1485, 0.887, 0.7711], ["Sn", 0.7517, 0.4032, 0.7962], ["Sn", 0.0286, 0.9173, 0.7403], ["O", 0.6326, 0.5603, 0.8544], ["O", 0.9007, 0.9501, 0.8609], ["O", 0.1386, 0.3003, 0.9622], ["O", 0.8463, 0.2155, 0.7204], ["Sn", 0.3799, 0.3446, 0.7802], ["O", 0.3517, 0.1769, 0.6195], ["O", 0.77, 0.0884, 0.765], ["O", 0.1884, 0.384, 0.7166], ["O", 0.5072, 0.5241, 0.6165], ["Sn", 0.6752, 0.6958, 0.6398], ["Al", 0.9792, 0.6342, 0.6936], ["Al", 0.2644, 0.4935, 0.8317], ["N", 0.66, 0.3237, 0.9584], ["Al", 0.8347, 0.9859, 0.9518], ["O", 0.3572, 0.3146, 0.8721], ["O", 0.5938, 0.4217, 0.779], ["N", 0.0371, 0.383, 0.771], ["Al", 0.3373, 0.1607, 0.8954], ["N", 0.83, 0.1518, 0.9583], ["N", 0.138, 0.4192, 0.9146], ["O", 0.2079, 0.6211, 0.8261]]}, "structure_after_r2scan": {"lattice_angstrom": [[9.567, 5.524, 0.0], [-9.567, 5.524, 0.0], [0.0, 0.0, 48.37]], "sites_fractional": [["Ga", 0.0021, 0.5014, 0.5794], ["Ga", 0.1611, 0.833, 0.5799], ["Ga", 0.0036, 0.0073, 0.5779], ["Ga", 0.1726, 0.3351, 0.5814], ["Ga", 0.3379, 0.6755, 0.5799], ["Ga", 0.3346, 0.171, 0.5795], ["Ga", 0.501, 0.506, 0.579], ["Ga", 0.6673, 0.8409, 0.5811], ["Ga", 0.5006, 0.0094, 0.5803], ["Ga", 0.6756, 0.3411, 0.5794], ["Ga", 0.8337, 0.6741, 0.579], ["Ga", 0.8364, 0.1704, 0.5804], ["N", 0.1673, 0.6697, 0.5668], ["N", 0.3305, 0.0013, 0.5677], ["N", 0.1726, 0.1731, 0.5657], ["N", 0.3332, 0.5051, 0.567], ["N", 0.502, 0.8433, 0.5669], ["N", 0.5042, 0.3377, 0.5673], ["N", 0.6669, 0.6732, 0.5664], ["N", 0.835, 0.0035, 0.5663], ["N", 0.6691, 0.1721, 0.5663], ["N", 0.8386, 0.508, 0.567], ["N", 0.0003, 0.8377, 0.5656], ["N", 0.0057, 0.3366, 0.5671], ["Ga", 0.1669, 0.667, 0.5265], ["Ga", 0.333, 0.9998, 0.5267], ["Ga", 0.1676, 0.168, 0.5259], ["Ga", 0.3324, 0.5002, 0.5266], ["Ga", 0.5007, 0.8349, 0.5266], ["Ga", 0.5007, 0.3339, 0.5266], ["Ga", 0.6668, 0.6682, 0.5264], ["Ga", 0.833, 0.0001, 0.5264], ["Ga", 0.6671, 0.167, 0.5264], ["Ga", 0.8342, 0.5012, 0.5263], ["Ga", 0.0002, 0.8338, 0.5259], ["Ga", 0.001, 0.3332, 0.5267], ["N", 0.0, 0.5, 0.5131], ["N", 0.1667, 0.8333, 0.5131], ["N", 0.0, 0.0, 0.5131], ["N", 0.1667, 0.3333, 0.5131], ["N", 0.3333, 0.6667, 0.5131], ["N", 0.3333, 0.1667, 0.5131], ["N", 0.5, 0.5, 0.5131], ["N", 0.6667, 0.8333, 0.5131], ["N", 0.5, 0.0, 0.5131], ["N", 0.6667, 0.3333, 0.5131], ["N", 0.8333, 0.6667, 0.5131], ["N", 0.8333, 0.1667, 0.5131], ["Ga", 0.0, 0.5, 0.4727], ["Ga", 0.1667, 0.8333, 0.4727], ["Ga", 0.0, 0.0, 0.4727], ["Ga", 0.1667, 0.3333, 0.4727], ["Ga", 0.3333, 0.6667, 0.4727], ["Ga", 0.3333, 0.1667, 0.4727], ["Ga", 0.5, 0.5, 0.4727], ["Ga", 0.6667, 0.8333, 0.4727], ["Ga", 0.5, 0.0, 0.4727], ["Ga", 0.6667, 0.3333, 0.4727], ["Ga", 0.8333, 0.6667, 0.4727], ["Ga", 0.8333, 0.1667, 0.4727], ["N", 0.1667, 0.6667, 0.4594], ["N", 0.3333, 1.0, 0.4594], ["N", 0.1667, 0.1667, 0.4594], ["N", 0.3333, 0.5, 0.4594], ["N", 0.5, 0.8333, 0.4594], ["N", 0.5, 0.3333, 0.4594], ["N", 0.6667, 0.6667, 0.4594], ["N", 0.8333, 1.0, 0.4594], ["N", 0.6667, 0.1667, 0.4594], ["N", 0.8333, 0.5, 0.4594], ["N", 0.0, 0.8333, 0.4594], ["N", 1.0, 0.3333, 0.4594], ["Ga", 0.1667, 0.6667, 0.419], ["Ga", 0.3333, 1.0, 0.419], ["Ga", 0.1667, 0.1667, 0.419], ["Ga", 0.3333, 0.5, 0.419], ["Ga", 0.5, 0.8333, 0.419], ["Ga", 0.5, 0.3333, 0.419], ["Ga", 0.6667, 0.6667, 0.419], ["Ga", 0.8333, 1.0, 0.419], ["Ga", 0.6667, 0.1667, 0.419], ["Ga", 0.8333, 0.5, 0.419], ["Ga", 0.0, 0.8333, 0.419], ["Ga", 1.0, 0.3333, 0.419], ["N", 0.0, 0.5, 0.4057], ["N", 0.1667, 0.8333, 0.4057], ["N", 0.0, 0.0, 0.4057], ["N", 0.1667, 0.3333, 0.4057], ["N", 0.3333, 0.6667, 0.4057], ["N", 0.3333, 0.1667, 0.4057], ["N", 0.5, 0.5, 0.4057], ["N", 0.6667, 0.8333, 0.4057], ["N", 0.5, 0.0, 0.4057], ["N", 0.6667, 0.3333, 0.4057], ["N", 0.8333, 0.6667, 0.4057], ["N", 0.8333, 0.1667, 0.4057], ["Ga", 0.0, 0.5, 0.3653], ["Ga", 0.1667, 0.8333, 0.3653], ["Ga", 0.0, 0.0, 0.3653], ["Ga", 0.1667, 0.3333, 0.3653], ["Ga", 0.3333, 0.6667, 0.3653], ["Ga", 0.3333, 0.1667, 0.3653], ["Ga", 0.5, 0.5, 0.3653], ["Ga", 0.6667, 0.8333, 0.3653], ["Ga", 0.5, 0.0, 0.3653], ["Ga", 0.6667, 0.3333, 0.3653], ["Ga", 0.8333, 0.6667, 0.3653], ["Ga", 0.8333, 0.1667, 0.3653], ["N", 0.1667, 0.6667, 0.352], ["N", 0.3333, 1.0, 0.352], ["N", 0.1667, 0.1667, 0.352], ["N", 0.3333, 0.5, 0.352], ["N", 0.5, 0.8333, 0.352], ["N", 0.5, 0.3333, 0.352], ["N", 0.6667, 0.6667, 0.352], ["N", 0.8333, 1.0, 0.352], ["N", 0.6667, 0.1667, 0.352], ["N", 0.8333, 0.5, 0.352], ["N", 0.0, 0.8333, 0.352], ["N", 1.0, 0.3333, 0.352], ["H", 0.3333, 1.0, 0.331], ["H", 0.1667, 0.1667, 0.331], ["H", 0.3333, 0.5, 0.331], ["H", 0.5, 0.8333, 0.331], ["H", 0.6667, 0.6667, 0.331], ["H", 0.6667, 0.1667, 0.331], ["H", 0.8333, 0.5, 0.331], ["H", 0.0, 0.8333, 0.331], ["H", 1.0, 0.3333, 0.331], ["Ga", 0.9987, 0.493, 0.002], ["Ga", 0.1708, 0.8299, 0.9995], ["Ga", 0.0029, 0.9995, 0.0023], ["Ga", 0.1657, 0.3284, 0.0004], ["Ga", 0.3273, 0.6572, 0.9986], ["Ga", 0.3344, 0.1662, 0.0008], ["Ga", 0.5026, 0.5008, 0.9982], ["Ga", 0.6654, 0.8289, 0.0041], ["Ga", 0.5036, 0.0006, 0.9998], ["Ga", 0.6688, 0.3292, 0.9985], ["Ga", 0.8339, 0.6629, 0.0011], ["Ga", 0.8338, 0.1617, 0.9983], ["N", 0.1657, 0.6632, 0.0131], ["N", 0.3343, 0.9972, 0.0131], ["N", 0.1691, 0.1657, 0.0145], ["N", 0.3332, 0.4963, 0.0126], ["N", 0.4936, 0.8279, 0.0124], ["N", 0.5031, 0.3328, 0.0129], ["N", 0.6676, 0.662, 0.0144], ["N", 0.8351, 0.999, 0.0145], ["N", 0.67, 0.1643, 0.0132], ["N", 0.8329, 0.4959, 0.0137], ["N", 0.0043, 0.831, 0.0126], ["N", 0.9994, 0.3267, 0.0138], ["Ga", 0.1669, 0.6666, 0.0536], ["Ga", 0.3336, 0.9999, 0.0535], ["Ga", 0.1676, 0.1674, 0.0542], ["Ga", 0.3337, 0.4996, 0.0532], ["Ga", 0.4979, 0.8326, 0.0534], ["Ga", 0.501, 0.3339, 0.0531], ["Ga", 0.6663, 0.6648, 0.0542], ["Ga", 0.8341, 0.0014, 0.0542], ["Ga", 0.6677, 0.167, 0.0533], ["Ga", 0.8324, 0.4988, 0.0537], ["Ga", 0.0008, 0.8329, 0.0535], ["Ga", 0.9996, 0.3316, 0.0538], ["N", 0.0, 0.5, 0.0669], ["N", 0.1667, 0.8333, 0.0669], ["N", 0.0, 0.0, 0.0669], ["N", 0.1667, 0.3333, 0.0669], ["N", 0.3333, 0.6667, 0.0669], ["N", 0.3333, 0.1667, 0.0669], ["N", 0.5, 0.5, 0.0669], ["N", 0.6667, 0.8333, 0.0669], ["N", 0.5, 0.0, 0.0669], ["N", 0.6667, 0.3333, 0.0669], ["N", 0.8333, 0.6667, 0.0669], ["N", 0.8333, 0.1667, 0.0669], ["Ga", 0.0, 0.5, 0.1074], ["Ga", 0.1667, 0.8333, 0.1074], ["Ga", 0.0, 0.0, 0.1074], ["Ga", 0.1667, 0.3333, 0.1074], ["Ga", 0.3333, 0.6667, 0.1074], ["Ga", 0.3333, 0.1667, 0.1074], ["Ga", 0.5, 0.5, 0.1074], ["Ga", 0.6667, 0.8333, 0.1074], ["Ga", 0.5, 0.0, 0.1074], ["Ga", 0.6667, 0.3333, 0.1074], ["Ga", 0.8333, 0.6667, 0.1074], ["Ga", 0.8333, 0.1667, 0.1074], ["N", 0.1667, 0.6667, 0.1206], ["N", 0.3333, 1.0, 0.1206], ["N", 0.1667, 0.1667, 0.1206], ["N", 0.3333, 0.5, 0.1206], ["N", 0.5, 0.8333, 0.1206], ["N", 0.5, 0.3333, 0.1206], ["N", 0.6667, 0.6667, 0.1206], ["N", 0.8333, 1.0, 0.1206], ["N", 0.6667, 0.1667, 0.1206], ["N", 0.8333, 0.5, 0.1206], ["N", 0.0, 0.8333, 0.1206], ["N", 1.0, 0.3333, 0.1206], ["Ga", 0.1667, 0.6667, 0.1611], ["Ga", 0.3333, 1.0, 0.1611], ["Ga", 0.1667, 0.1667, 0.1611], ["Ga", 0.3333, 0.5, 0.1611], ["Ga", 0.5, 0.8333, 0.1611], ["Ga", 0.5, 0.3333, 0.1611], ["Ga", 0.6667, 0.6667, 0.1611], ["Ga", 0.8333, 1.0, 0.1611], ["Ga", 0.6667, 0.1667, 0.1611], ["Ga", 0.8333, 0.5, 0.1611], ["Ga", 0.0, 0.8333, 0.1611], ["Ga", 1.0, 0.3333, 0.1611], ["N", 0.0, 0.5, 0.1743], ["N", 0.1667, 0.8333, 0.1743], ["N", 0.0, 0.0, 0.1743], ["N", 0.1667, 0.3333, 0.1743], ["N", 0.3333, 0.6667, 0.1743], ["N", 0.3333, 0.1667, 0.1743], ["N", 0.5, 0.5, 0.1743], ["N", 0.6667, 0.8333, 0.1743], ["N", 0.5, 0.0, 0.1743], ["N", 0.6667, 0.3333, 0.1743], ["N", 0.8333, 0.6667, 0.1743], ["N", 0.8333, 0.1667, 0.1743], ["Ga", 0.0, 0.5, 0.2148], ["Ga", 0.1667, 0.8333, 0.2148], ["Ga", 0.0, 0.0, 0.2148], ["Ga", 0.1667, 0.3333, 0.2148], ["Ga", 0.3333, 0.6667, 0.2148], ["Ga", 0.3333, 0.1667, 0.2148], ["Ga", 0.5, 0.5, 0.2148], ["Ga", 0.6667, 0.8333, 0.2148], ["Ga", 0.5, 0.0, 0.2148], ["Ga", 0.6667, 0.3333, 0.2148], ["Ga", 0.8333, 0.6667, 0.2148], ["Ga", 0.8333, 0.1667, 0.2148], ["N", 0.1667, 0.6667, 0.228], ["N", 0.3333, 1.0, 0.228], ["N", 0.1667, 0.1667, 0.228], ["N", 0.3333, 0.5, 0.228], ["N", 0.5, 0.8333, 0.228], ["N", 0.5, 0.3333, 0.228], ["N", 0.6667, 0.6667, 0.228], ["N", 0.8333, 1.0, 0.228], ["N", 0.6667, 0.1667, 0.228], ["N", 0.8333, 0.5, 0.228], ["N", 0.0, 0.8333, 0.228], ["N", 1.0, 0.3333, 0.228], ["H", 0.3333, 1.0, 0.2491], ["H", 0.1667, 0.1667, 0.2491], ["H", 0.3333, 0.5, 0.2491], ["H", 0.5, 0.8333, 0.2491], ["H", 0.6667, 0.6667, 0.2491], ["H", 0.6667, 0.1667, 0.2491], ["H", 0.8333, 0.5, 0.2491], ["H", 0.0, 0.8333, 0.2491], ["H", 1.0, 0.3333, 0.2491], ["O", 0.6234, 0.8299, 0.8789], ["Al", 0.6294, 0.4765, 0.6836], ["O", 0.6694, 0.5268, 0.7196], ["Al", 0.9298, 0.9674, 0.686], ["N", 0.3901, 0.3099, 0.7397], ["Al", 0.162, 0.158, 0.9473], ["O", 0.576, 0.2152, 0.7212], ["Al", 0.5135, 0.215, 0.6323], ["O", 0.2163, 0.8379, 0.96], ["O", 0.3271, 0.705, 0.9136], ["O", 0.3356, 0.0118, 0.9128], ["Al", 0.1796, 0.9074, 0.6837], ["Sn", 0.163, 0.2905, 0.8847], ["N", 0.5419, 0.5709, 0.6701], ["Al", 0.19, 0.1466, 0.6374], ["Sn", 0.8387, 0.4972, 0.94], ["Al", 0.9952, 0.3248, 0.9452], ["O", 0.2733, 0.2749, 0.669], ["N", 0.3281, 0.1652, 0.9611], ["Al", 0.846, 0.9286, 0.8235], ["O", 0.1585, 0.3568, 0.8473], ["O", 0.3978, 0.857, 0.8691], ["Sn", 0.0116, 0.3153, 0.6389], ["O", 0.8646, 0.8354, 0.6601], ["Al", 0.6736, 0.1684, 0.7446], ["Sn", 0.2427, 0.2649, 0.7111], ["O", 0.8151, 0.5473, 0.6718], ["Al", 0.7156, 0.7052, 0.7342], ["Al", 0.637, 0.7235, 0.8515], ["N", 0.2808, 0.7252, 0.7674], ["O", 0.508, 0.0329, 0.9615], ["O", 0.943, 0.4081, 0.8649], ["Al", 0.3023, 0.8115, 0.8379], ["N", 0.3018, 0.1873, 0.8069], ["N", 0.6627, 0.7994, 0.8165], ["Sn", 0.0068, 0.3949, 0.7322], ["O", 0.8343, 0.6528, 0.9628], ["N", 0.836, 0.1769, 0.6186], ["O", 0.72, 0.55, 0.9141], ["N", 0.8159, 0.8676, 0.922], ["Al", 0.6761, 0.1625, 0.9415], ["N", 0.85, 0.1021, 0.8203], ["Al", 0.3262, 0.9103, 0.7716], ["N", 0.367, 0.955, 0.8108], ["O", 0.127, 0.985, 0.658], ["O", 0.4333, 0.1265, 0.8679], ["O", 0.1164, 0.797, 0.6177], ["Sn", 0.4441, 0.1565, 0.8271], ["Al", 0.0063, 0.4607, 0.8978], ["Al", 0.7654, 0.3891, 0.6521], ["O", 0.9767, 0.9124, 0.8059], ["O", 0.8306, 0.8705, 0.716], ["Sn", 0.6332, 0.0374, 0.8001], ["O", 0.0447, 0.0146, 0.6147], ["Al", 0.9948, 0.8556, 0.6333], ["O", 0.0056, 0.4901, 0.6187], ["Sn", 0.5427, 0.4687, 0.8884], ["O", 0.007, 0.0215, 0.9641], ["Al", 0.3464, 0.0126, 0.9488], ["O", 0.8556, 0.7522, 0.7586], ["O", 0.3497, 0.0111, 0.6901], ["N", 0.557, 0.8263, 0.8075], ["Sn", 0.1152, 0.5868, 0.7907], ["O", 0.6793, 0.3504, 0.6182], ["O", 0.6125, 0.0804, 0.9094], ["O", 0.0561, 0.1178, 0.7614], ["O", 0.688, 0.8349, 0.9671], ["Sn", 0.8315, 0.9748, 0.8877], ["O", 0.0378, 0.8135, 0.7077], ["O", 0.5609, 0.6844, 0.7463], ["O", 0.4691, 0.5856, 0.9088], ["O", 0.7337, 0.3434, 0.7573], ["Al", 0.4622, 0.011, 0.8899], ["O", 0.2794, 0.6185, 0.9608], ["N", 0.6502, 0.8473, 0.62], ["O", 0.4264, 0.6218, 0.856], ["Al", 0.5882, 0.3655, 0.741], ["O", 0.1888, 0.502, 0.6576], ["Sn", 0.4441, 0.69, 0.7757], ["N", 0.5065, 0.5017, 0.9588], ["Sn", 0.664, 0.0185, 0.6377], ["O", 0.038, 0.6135, 0.9184], ["Al", 0.1993, 0.6973, 0.9379], ["O", 0.3378, 0.6977, 0.6177], ["Al", 0.9654, 0.7657, 0.7864], ["Al", 0.4428, 0.7296, 0.885], ["Al", 0.3201, 0.5467, 0.9306], ["Al", 0.4997, 0.3318, 0.9493], ["O", 0.8821, 0.3382, 0.6668], ["Al", 0.5234, 0.1336, 0.6889], ["Sn", 0.7968, 0.2104, 0.8564], ["O", 0.9264, 0.1174, 0.6734], ["O", 0.0938, 0.0644, 0.7074], ["Sn", 0.6809, 0.6799, 0.9399], ["N", 0.2133, 0.9026, 0.8265], ["N", 0.6355, 0.0614, 0.6766], ["O", 0.5155, 0.0585, 0.619], ["O", 0.5097, 0.0317, 0.7635], ["N", 0.1719, 0.1488, 0.9097], ["N", 0.3427, 0.5026, 0.797], ["N", 0.5787, 0.2969, 0.667], ["Al", 0.1635, 0.0025, 0.8029], ["O", 0.8363, 0.7072, 0.6168], ["O", 0.4874, 0.3013, 0.9135], ["Sn", 0.1682, 0.6584, 0.6371], ["O", 0.1181, 0.7267, 0.6705], ["Sn", 0.9576, 0.1891, 0.7847], ["O", 0.9859, 0.5458, 0.7197], ["O", 0.9866, 0.4673, 0.9643], ["N", 0.9381, 0.5983, 0.7981], ["N", 0.6588, 0.2378, 0.8189], ["O", 0.863, 0.342, 0.9202], ["Sn", 0.3519, 0.4655, 0.6473], ["Al", 0.8152, 0.1754, 0.6863], ["N", 0.1825, 0.3094, 0.6214], ["N", 0.1474, 0.904, 0.7693], ["Sn", 0.7513, 0.4203, 0.795], ["Sn", 0.0212, 0.9344, 0.7407], ["O", 0.6449, 0.5686, 0.8561], ["O", 0.8483, 0.8634, 0.8562], ["O", 0.139, 0.3009, 0.9618], ["O", 0.8293, 0.2216, 0.7209], ["Sn", 0.3712, 0.3521, 0.7805], ["O", 0.3501, 0.1823, 0.6191], ["O", 0.7645, 0.1077, 0.7671], ["O", 0.1501, 0.3755, 0.7126], ["O", 0.5047, 0.529, 0.6165], ["Sn", 0.6744, 0.7016, 0.64], ["Al", 0.97, 0.6406, 0.694], ["Al", 0.2917, 0.5134, 0.8334], ["N", 0.6636, 0.3224, 0.9584], ["Al", 0.8362, 0.9807, 0.9511], ["O", 0.3583, 0.3174, 0.8725], ["O", 0.585, 0.4291, 0.778], ["N", 0.0261, 0.3901, 0.7737], ["Al", 0.3368, 0.1664, 0.8953], ["N", 0.8314, 0.149, 0.9577], ["N", 0.1371, 0.4175, 0.914], ["O", 0.2202, 0.6315, 0.828]]}, "definitions": "The barrier for holes is the channel's valence edge less the insulator's, and that for electrons is the insulator's conduction edge less the channel's. By our own rule, the glass's valence edge passes over one filled level for every 20 anions, which in oxides usually puts it 0.2 to 0.7 eV under the highest, and with nitrogen can put it further. Its conduction edge passes over up to as many empty levels that are spread over fewer than ten atoms.", "notes_on_the_results": {"known_limit": "Against 12 measured cases on GaN and SiC, ten of this method's conduction edges were within about 0.8 eV, as often high as low. MgO's was about 3 eV too low, and that of an oxide of Al and Ti 1.5 eV too high. So a change in the barrier for electrons between insulators was no better than predicting none. "}, "run_times": ["r²SCAN and HSE06 on the channel's crystal (4 atoms): 11 s on 16 vCPUs (Intel Xeon).", "melt, quench and vibrations of the glass with PET-MAD, 6 runs (124 atoms): 1,227 to 1,915 s each on 4 vCPUs (AMD EPYC, Intel Xeon).", "r²SCAN relaxation of the glass in the DFT code, 6 runs (124 atoms): 236 to 917 s each on 16 vCPUs (Intel Xeon).", "levels of the glass in the DFT code, once with HSE06 and twice with dielectric-dependent PBE0, 6 runs (124 atoms): 393 to 1,036 s each on 16 vCPUs (Intel Xeon).", "melt and quench of the insulator on the channel with PET-MAD, 10 runs (307 atoms): 857 to 1,522 s each on 16 vCPUs (AMD EPYC, Intel Xeon).", "r²SCAN relaxation of the stack in the DFT code, 10 runs (397 atoms): 455 to 1,430 s each on 16 vCPUs (Intel Xeon)."]}